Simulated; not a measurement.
{"formula": "Pd6Au3Zn", "space_group": "P2_1/m", "property": "relaxed structure and formation energy", "method": {"name": "r²SCAN", "program": "dft", "known_error": "On alloys and other crystals with few anions or none in our tests, it missed measured formation enthalpies by 0.05 eV per atom and volumes by 1.5% on average. Its competing phases and elements may have used any of our builds. Put on one zero, their energies agreed within 0.13 meV per atom in nine of ten, but about one magnetic run in fifty ended in another state."}, "notes": ["The values with spin–orbit coupling rest on a further run, with no atom moved. All the others leave it out.", "The hull is built from a list of measured and predicted phases of these elements, in the same method. Most of those were relaxed by a learned potential and then loosely by DFT, which in a few left the potential's cell as it was.", "In our tests the cohesive energies of 22 transition metals missed by 0.4 eV per atom on average, and a compound carries its elements' errors in proportion.", "The states at the Fermi level are averaged over about 0.1 eV.", "A label such as Pd1 counts that element's sites, in the structure's order.", "The formation energy is relative to fcc Pd (ferromagnetic in r²SCAN, unlike the real metal; the moments lower that metal by about 10 meV per Pd atom), fcc Au and hcp Zn.", "Our list of phases has no other structure of this formula, so none was compared."], "caution": "Some of these results are doubtful; see the notes after them.", "structure": {"cell": {"a": 8.675, "b": 4.004, "c": 8.937, "beta": 92.47}, "sites": [["Pd", "2e", 0.0497, 0.25, 0.4004], ["Pd", "2e", 0.274, 0.25, 0.0086], ["Pd", "2e", 0.3486, 0.25, 0.3061], ["Pd", "2e", 0.4547, 0.25, 0.6078], ["Pd", "2e", 0.6297, 0.25, 0.1809], ["Pd", "2e", 0.8429, 0.25, 0.7984], ["Au", "2e", 0.1554, 0.25, 0.7082], ["Au", "2e", 0.7466, 0.25, 0.4941], ["Au", "2e", 0.947, 0.25, 0.0963], ["Zn", "2e", 0.5566, 0.25, 0.8879]], "relaxed_in": "r²SCAN", "before_relaxation": {"source": "a calculated one from the Alexandria database", "space_group": "P2_1/m", "cell": {"a": 7.536, "b": 4.639, "c": 9.861, "beta": 111.11}, "sites": [["Pd", "2e", 0.0414, 0.25, 0.4244], ["Pd", "2e", 0.2572, 0.25, 0.0205], ["Pd", "2e", 0.3446, 0.25, 0.3233], ["Pd", "2e", 0.4358, 0.25, 0.6333], ["Pd", "2e", 0.6366, 0.25, 0.2078], ["Pd", "2e", 0.8242, 0.25, 0.8252], ["Au", "2e", 0.1298, 0.25, 0.7226], ["Au", "2e", 0.7278, 0.25, 0.5195], ["Au", "2e", 0.9529, 0.25, 0.1231], ["Zn", "2e", 0.54, 0.25, 0.918]]}}, "values": {"formation_energy_eV_per_atom": -0.197, "energy_above_hull_meV_per_atom": 14, "cohesive_energy_eV_per_atom": 3.83, "band_gap_eV": 0.0, "states_at_fermi_level_per_eV_per_atom": 0.67, "unenhanced_sommerfeld_coefficient_mJ_per_K2_per_mol_of_atoms": 1.57, "density_g_per_cm3": 13.86, "volume_Å3_per_atom": 15.51, "magnetic_order": "none", "formation_energy_with_spin_orbit_eV_per_atom": -0.203, "band_gap_with_spin_orbit_eV": 0.0, "states_at_fermi_level_with_spin_orbit_per_eV_per_atom": 0.67, "dimensions_of_bonding": 3, "is_polar": false, "nearest_neighbours_Å": {"Pd–Zn": 2.62, "Pd–Pd": 2.71, "Pd–Au": 2.77}, "neighbours": {"Pd1": "5 Pd (1 at 2.76, 2 at 2.84 and 2 at 2.86 Å) and 7 Au at 2.79 to 2.86 Å [cuboctahedron]", "Pd2 and Pd5": "3 Zn at 2.63 to 2.72 Å, 5 Pd at 2.71 to 2.87 Å and 4 Au at 2.83 to 2.98 Å", "Pd3": "8 Pd at 2.71 to 2.81 Å, 2 Zn at 2.80 Å and 2 Au at 2.83 Å [cuboctahedron]", "Pd4": "1 Zn at 2.62 Å, 7 Pd at 2.72 to 2.91 Å and 4 Au (1 at 2.77 and 3 at 2.78 Å) [cuboctahedron]", "Pd6": "1 Zn at 2.64 Å, 6 Pd (2 at 2.74 and 4 at 2.86 Å) and 5 Au at 2.77 to 2.86 Å [cuboctahedron]", "Au1 and Au3": "8 Pd at 2.77 to 2.98 Å and 4 Au at 2.82 to 2.85 Å [cuboctahedron]", "Au2": "10 Pd at 2.77 to 2.94 Å and 2 Au at 2.85 Å [cuboctahedron]", "Zn": "10 Pd at 2.62 to 2.80 Å and 2 Zn at 3.03 Å [cuboctahedron]"}, "shortest_distances_of_other_pairs_Å": {"Au–Zn": 3.77}, "lowest_mixture_of_other_formulas": [{"formula": "PdAu", "space_group": "I4_1/amd", "share_of_atoms": 0.6, "formation_energy_eV_per_atom": -0.111, "structure_is_from": "our own calculations"}, {"formula": "Pd2Zn", "space_group": "Pnma", "share_of_atoms": 0.25, "formation_energy_eV_per_atom": -0.48, "structure_is_from": "the Materials Project"}, {"formula": "Pd8Zn", "space_group": "I4/mmm", "share_of_atoms": 0.15, "formation_energy_eV_per_atom": -0.166, "structure_is_from": "OQMD"}], "energy_above_that_mixture_meV_per_atom": 14}, "notes_on_the_results": {"notes": ["DFT reaches this structure both by itself and after a learned potential has taken the relaxation's first steps. No distortion of lower symmetry was looked for, except any that an order of spins or orbitals brings, so the crystal may be unstable against one.", "The crystal's relaxation moved far from the starting structure.", "No lower state came from starting with parallel or opposed spins."]}, "run_times": {"relaxation_and_ground_state": ["The learned potential PET-MAD, first guess at the structure, which DFT may not use (20 atoms): 12 s on 4 vCPUs (Intel Xeon).", "r²SCAN single point, 2 runs (20 atoms, 36 k-points, spin-polarised): 79 to 84 s each on 4 vCPUs (Intel Xeon).", "r²SCAN single point, 13 runs (20 atoms): from 16 s (108 k-points, light settings) to 71 s (108 k-points, spin-polarised, light settings) on 16 vCPUs (Intel Xeon), summing to 8.4 min.", "r²SCAN relaxation, 5 runs (20 atoms): from 19 s (60 k-points, 3 steps) to 63 s (300 k-points, 5 steps) on 16 vCPUs (Intel Xeon), summing to 2.8 min.", "r²SCAN single point with band energies (20 atoms, 150 k-points, bands at 226 k-points): 65 s on 16 vCPUs (Intel Xeon).", "r²SCAN single point with density of states (20 atoms, 72 k-points, 576-point k-mesh for the density of states): 32 s on 16 vCPUs (Intel Xeon).", "r²SCAN+SOC single point with density of states (20 atoms, 72 k-points, 576-point k-mesh for the density of states): 3.4 min on 16 vCPUs (Intel Xeon).", "Together these used 4.5 vCPU-hours."]}}